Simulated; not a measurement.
{"formula": "Ag2CdGeTe3Se", "space_group": "Cm", "property": "surface energy and band edges", "of": {"face": "(0 1 0)", "termination": "AgTe, with CdGeTeSe at 2.07 Å beneath it as cut"}, "method": {"name": "r²SCAN+rVV10 on a slab", "program": "dft"}, "notes": ["The cut breaks 7.4 Ag–Te (2.73 to 2.76 Å) and 3.7 Cd–Te (2.84 Å) bonds per nm², for the two new faces together.", "The slab is bare and stoichiometric. A learned potential (PET-OMat) chose its cut and starting positions, from which r²SCAN+rVV10 relaxed it.", "The values leave out spin–orbit coupling.", "The remaining notes are on the crystal's structure and ground state.", "The ground state's two gaps alone don't show whether spin–orbit coupling has inverted the bands.", "r²SCAN+rVV10 puts Cu's and Ag's filled d levels too high, so such a compound's gap is typically 0.6 to 1.1 eV too narrow, and can close.", "With spin–orbit coupling a gap in r²SCAN+rVV10 is usually too narrow, unless the bands are inverted, so it needn't be nearer the real one than the gap without."], "caution": "Some of these results are doubtful; see the notes after them.", "structure": {"cell": {"a": 8.714, "b": 8.848, "c": 7.561, "beta": 124.39}, "sites": [["Ag", "4b", 0, 0.2339, 0], ["Cd", "2a", 0.5094, 0, 0.4776], ["Ge", "2a", 0.0196, 0, 0.4802], ["Te", "2a", 0.6554, 0, 0.2217], ["Te", "4b", 0.1229, 0.234, 0.7317], ["Se", "2a", 0.1312, 0, 0.2537]], "relaxed_in": "r²SCAN+rVV10", "starting_structure": "a calculated one from the Open Quantum Materials Database", "slab": {"atoms": 24, "thickness_A": 13.3, "surface_cell": {"a": 7.56, "b": 7.66, "gamma": 110.2}}}, "values": {"surface_energy_J_per_m2": null, "ionisation_energy_eV": null, "electron_affinity_eV": null}, "ground_state": {"method": "r²SCAN+rVV10", "program": "dft", "energy_above_hull_meV_per_atom": 27, "magnetic_order": "none"}, "notes_on_the_results": {"notes": ["More than 3.5 Å below the face, neighbouring atoms move 0.5 Å against each other as the slab relaxes, so it may no longer be a piece of this crystal. So its figures are unreliable, and none is given as a value."], "on_the_method": {"known_error": "None applies, since it gives no value."}}, "run_times": {"this_property": ["The learned potential PET-OMat, first guess at the structure, which DFT may not use (8 atoms): 13 s on 4 vCPUs (AMD EPYC).", "The learned potential PET-OMat, screening and relaxations of candidate slabs, 4 runs (at most 128 atoms): from 46 s (1 face) to 5.8 min (13 faces) on 16 vCPUs (AMD EPYC), summing to 8.8 min.", "r²SCAN+rVV10 single point, 30 runs: from 22 s (24 atoms, 9 k-points, cell with vacuum) to 6.4 min (64 atoms, 40 k-points, cell with vacuum) on 16 vCPUs (AMD EPYC), summing to 65 min.", "r²SCAN+rVV10 single point, 3 runs (8 atoms): from 24 s (150 k-points) to 30 s (140 k-points) on 4 vCPUs (AMD EPYC), summing to 79 s.", "r²SCAN+rVV10 relaxation in a fixed cell, 11 runs (cell with vacuum): from 55 s (24 atoms, 9 k-points, 7 steps) to 6.5 min (64 atoms, 8 k-points, 14 steps) on 16 vCPUs (AMD EPYC), summing to 30 min.", "r²SCAN+rVV10 single point with band energies, 3 runs (cell with vacuum): from 92 s (32 atoms, 20 k-points, bands at 20 k-points) to 4.6 min (64 atoms, 12 k-points, bands at 17 k-points) on 16 vCPUs (AMD EPYC), summing to 10 min.", "r²SCAN+rVV10 single point with band energies (8 atoms, 75 k-points, bands at 1 k-point): 15 s on 4 vCPUs (AMD EPYC).", "HSE06 single point with band energies, 2 runs (8 atoms, 75 k-points): 58 s (bands at 3 k-points) and 58 s (bands at 5 k-points) on 16 vCPUs (AMD EPYC).", "HSE06 single point, 2 runs: 3.2 min (8 atoms, 75 k-points) and 16 min (24 atoms, 9 k-points, cell with vacuum) on 16 vCPUs.", "Together these used 36 vCPU-hours.", "These runs were for 7 cuts of its faces together."]}}